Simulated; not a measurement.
{"formula": "Sr5CaO6", "space_group": "C2/m", "property": "Seebeck coefficient against doping and temperature", "of": {"carriers": "electrons"}, "method": {"name": "Boltzmann equation at a constant relaxation time, on HSE06's bands with spin–orbit coupling, as our own script fitted them to its levels and r²SCAN's", "program": "The DFT code and BoltzTraP2 26.3.1"}, "notes": ["BoltzTraP2 interpolated the bands from 565 k-points that symmetry leaves distinct, and misses further points near the edges by about 4 meV.", "Each mass is that of one parabolic band with as many electrons and the same conductivity or Seebeck coefficient.", "The values without an axis are for grains of all orientations side by side. In so low a symmetry the axes are the conductivity's principal ones, which are found anew at each doping and temperature.", "While one sign of carrier conducts, the coefficient depends on how the relaxation time changes with energy, and not on its length. The second set of values has scattering in proportion to the density of states, which in doped crystals missed measurements by more, nearly always falling short, and sometimes had the wrong sign.", "The highest power factor is sought among the dopings of 10¹⁷ to 10²¹ per cm³ that give the coefficient the carriers' own sign, and leave the Fermi level within 0.5 eV of the gap.", "Doping only moves the Fermi level in the static crystal's bands, which is crude at 10²¹ per cm³. Phonon drag and polarons are left out, and whether the crystal can be so doped or so heated isn't calculated.", "The remaining notes are on the crystal's structure and ground state.", "The gap in r²SCAN is typically 20 to 30% too narrow, by our tests."], "caution": "Some of these results are doubtful; see the notes after them.", "values": {"net_doping_per_cm3": [1e+18, 1e+19, 1e+20, 1e+21], "seebeck_coefficient_microvolt_per_K": {"300 K": [-516, -320, -141, -35], "600 K": [-607, -409, -218, -66], "900 K": [-658, -460, -265, -94]}, "seebeck_coefficient_with_scattering_by_density_of_states_microvolt_per_K": {"300 K": [-463, -270, -106, -22], "600 K": [-559, -362, -176, -43], "900 K": [-612, -414, -222, -64]}, "seebeck_coefficient_by_axis_microvolt_per_K": {"best conducting": {"300 K": [-514, -318, -140, -38], "600 K": [-606, -408, -217, -69], "900 K": [-659, -461, -267, -101]}, "second": {"300 K": [-514, -318, -140, -36], "600 K": [-605, -407, -216, -70], "900 K": [-660, -462, -267, -93]}, "third": {"300 K": [-521, -324, -142, -31], "600 K": [-609, -411, -220, -59], "900 K": [-654, -456, -261, -87]}}, "conductivity_over_relaxation_time_1e18_per_ohm_m_s": {"300 K": [0.054, 0.54, 5.4, 53], "600 K": [0.054, 0.54, 5.3, 52], "900 K": [0.053, 0.53, 5.3, 50]}, "conductivity_over_relaxation_time_by_axis_1e18_per_ohm_m_s": {"best conducting": {"300 K": [0.056, 0.56, 5.5, 54], "600 K": [0.054, 0.54, 5.4, 53], "900 K": [0.054, 0.54, 5.3, 52]}, "second": {"300 K": [0.055, 0.55, 5.4, 52], "600 K": [0.054, 0.54, 5.3, 52], "900 K": [0.052, 0.52, 5.2, 51]}, "third": {"300 K": [0.052, 0.52, 5.3, 52], "600 K": [0.053, 0.53, 5.3, 49], "900 K": [0.052, 0.52, 5.2, 47]}}, "fermi_level_above_the_conduction_band_bottom_eV": {"300 K": [-0.09, -0.02, 0.06, 0.3], "600 K": [-0.23, -0.11, 0.02, 0.29], "900 K": [-0.4, -0.22, -0.02, 0.28]}, "conductivity_mass_in_electron_masses": {"300 K": [0.52, 0.52, 0.52, 0.54], "600 K": [0.53, 0.53, 0.53, 0.55], "900 K": [0.53, 0.53, 0.54, 0.56]}, "seebeck_mass_in_electron_masses": {"300 K": [1.2, 1.2, 1.2, 1.2], "600 K": [1.2, 1.2, 1.2, 1.1], "900 K": [1.2, 1.2, 1.2, 1.1]}, "highest_power_factor_over_relaxation_time_1e10_W_per_m_K2_s": {"300 K": 11, "600 K": 30, "900 K": 51}, "doping_at_that_power_factor_per_cm3": {"300 K": 1e+20, "600 K": 3e+20, "900 K": 4e+20}, "seebeck_coefficient_at_that_power_factor_microvolt_per_K": {"300 K": -131, "600 K": -134, "900 K": -148}, "gap_of_these_bands_eV": 4.82}, "structure": {"cell": {"a": 6.251, "b": 10.829, "c": 6.247, "beta": 109.48}, "sites": [["Sr", "2a", 0, 0, 0], ["Sr", "4g", 0, 0.3349, 0], ["Sr", "4h", 0, 0.1669, 0.5], ["Ca", "2d", 0, 0.5, 0.5], ["O", "4i", 0.2581, 0, 0.744], ["O", "8j", 0.2436, 0.3383, 0.7456]], "relaxed_in": "r²SCAN", "starting_structure": "a calculated one from the Alexandria database"}, "ground_state": {"method": "r²SCAN", "program": "dft", "energy_above_hull_meV_per_atom": 17, "magnetic_order": "none"}, "notes_on_the_results": {"notes": ["The bands are r²SCAN's, corrected by a fit to HSE06's own levels at 41 k-points. Near the edges the fit misses a point that is left out of it by about 3 meV, on average.", "The bands have a gap of 4.82 eV, against a gap of 3.82 eV in r²SCAN with spin–orbit coupling.", "Within 0.3 eV of their bottom, the conduction bands have minima at the zone-boundary point k = (0, 1, 0) (one valley) and at the zone-boundary point k = (0.5, 0.5, −0.5) (2 valleys, 0.01 eV higher). Here k is in the reciprocal axes of the conventional cell. Valleys with a barrier of under 15 meV between them count as one."], "on_the_method": {"known_error": "In our only tests with gaps over 1 eV in r²SCAN, on three oxides and TiCoSb, whose gaps reach 2.2 eV, it fell short of all 14 measured coefficients, typically by a third."}}, "run_times": {"this_property": ["r²SCAN+SOC single point with band energies, 6 runs (12 atoms, 60 k-points): from 9 s (bands at 10 k-points) to 42 s (bands at 125 k-points) on 16 vCPUs (AMD EPYC), summing to 3.0 min.", "Gaussian-process model of a hybrid's correction to the bands, 3 runs: 6 to 7 s each on 4 vCPUs (Intel Xeon), summing to 19 s.", "HSE06+SOC single point with band energies, 2 runs (12 atoms, 3×3×3 k-mesh, light settings): 83 s (bands at 13 k-points) and 88 s (bands at 18 k-points) on 16 vCPUs (AMD EPYC).", "BoltzTraP2, band interpolation and Boltzmann transport (12 atoms, 18 bands, 565 irreducible k-points): 11 s on 4 vCPUs (Intel Xeon).", "BoltzTraP2, band interpolation and search for valleys (12 atoms, 18 bands, 565 irreducible k-points): 5 s on 4 vCPUs (Intel Xeon).", "Together these used 96 vCPU-minutes."]}}